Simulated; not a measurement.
{"material": "RuAl on AlN(000-1)", "family": "contacts to nitride semiconductors", "design": {"semiconductor": "AlN", "face": "(000-1)", "contact": "RuAl"}, "name": "RuAl on AlN(000-1)", "semiconductor": "AlN", "semiconductor_face": "(000-1)", "contact": "RuAl", "contact_structure": "CsCl type", "contact_space_group": "Pm-3m", "spin": "none, so any magnetic order is left out", "terminating_element": null, "segregated_element": null, "method": "Periodic cells of alternating semiconductor and contact, each with two interfaces and its own orientation of the contact, which takes the strain. The learned potential PET-MAD chose each cell's endings and arrangement. Our DFT code then relaxed all but the semiconductor's middle in r²SCAN (PAW, 480 eV). A barrier joins r²SCAN's Fermi level to the bulk's HSE06 band edges through the electrostatic potential in that middle, with spin–orbit coupling in the valence edge. It is the named face's, and the interface energy is the mean of that face's and the opposite one's. The interface energy is against the bulk semiconductor and the strained contact, whose strain energy is the learned potential's, at the chemical potentials given, which are in the middle of any range that is left free, and against the pure element for any added atoms. That with no reservoir has each cell at the potentials that favour it least, of those that the two crystals allow. A relaxation has settled once its forces are under 0.12 eV/Å and the next step promises under 0.03 eV, or once they are under 0.35 eV/Å and two steps have gained under 0.03 eV.", "check_against_measurements": {"summary": "This method failed its comparison with measurements on such contacts. Against published electron barriers of 13 contacts on GaN and AlN, it was 1.16 eV off (root mean square), though studies of n-type and p-type layers differ by more than that among themselves. Within one study, the difference between two contacts was 1.00 eV off, which is worse than the 0.42 eV of predicting none. AlGaN₂, BN, most compounds and interface energies are unchecked. That comparison came before the search was made to favour stoichiometric faces, and a rerun of most of its cases was still worse than predicting none. The calculated gaps of GaN and AlN are 3.15 and 5.61 eV, against a measured 3.43 (Liu et al., MRS Proceedings) and 6.02 (Physical Review B 82, 075208, 2010). So these values are this method's, and aren't known to be a real contact's.", "properties": {}}, "notes": ["with one cell, the barrier is that of the arrangement found, and another search could give a different one", "on this polar face the barrier is rough, as the potential's slope in the semiconductor's middle is followed in a straight line to the face", "every interface is clean and at 0 K; the search lets the outer 3 to 4 Å of each crystal mix, which for a reactive metal can take up most or all of the contact, as that may be only 11 Å thick", "the search is short and can miss the lowest arrangement, and the barriers have no image lowering or band bending", "the k-mesh is shifted to leave out the zone's centre, so states at a band's very edge aren't sampled; a negative barrier means that the Fermi level lies in the band, and its size is rough", "VASP supplied the band edges' small steps from the k-mesh to the true extrema, and the spin–orbit shift", "in choosing the cells, any more or less N than a stoichiometric face has was priced at whichever end of the semiconductor's range of chemical potentials favours it least", "the search could add or remove outer atoms, so the element that meets the contact needn't be the one that usually ends this face"], "electron_barrier_eV": 2.76, "hole_barrier_eV": 2.85, "hse06_band_gap_eV": 5.61, "interface_energy_J_per_m2": 2.79, "interface_energy_with_no_reservoir_J_per_m2": 3.18, "values_are": "means over the cells", "cells_without_a_result": 0, "barrier_standard_error_eV": 0.27, "barrier_standard_error_is": "from the 0.27 eV by which such a contact's cells usually scatter", "chemical_potentials_against_the_elements_eV": {"Al": -0.71, "N": -2.55, "Ru": -0.71}, "cells": [{"contact_face": "(111)", "contact_strains_percent": [-2.6, -2.6], "area_angstrom2": 58.5, "formula": "Al95N63Ru28", "electron_barrier_eV": 2.76, "hole_barrier_eV": 2.85, "interface_energy_J_per_m2": 2.79, "rough_electron_barrier_at_the_opposite_face_eV": 3.03, "k_mesh": [4, 4, 1], "largest_force_eV_per_angstrom": 0.075, "relaxation_settled": true, "thickest_mixed_layer_angstrom": 0.0, "contact_atoms": 60, "contact_atoms_over_3.6_angstrom_from_the_semiconductors": 44, "structure_from_the_learned_potential": {"lattice_angstrom": [[6.212, 5.38, 0.0], [-7.765, 2.69, 0.0], [-3.889, 1.337, 36.407]], "species": ["Ru", "Ru", "Ru", "Ru", "Al", "Al", "Al", "Al", "Ru", "Ru", "Ru", "Ru", "Al", "Al", "Al", "Al", "Al", "Al", "Al", "Al", "Al", "Al", "Al", "N", "N", "N", "N", "N", "N", "N", "Al", "Al", "Al", "Al", "Al", "Al", "Al", "N", "N", "N", "N", "N", "N", "N", "Al", "Al", "Al", "Al", "Al", "Al", "Al", "N", "N", "N", "N", "N", "N", "N", "Al", "Al", "Al", "Al", "Al", "Al", "Al", "N", "N", "N", "N", "N", "N", "N", "Al", "Al", "Al", "Al", "Al", "Al", "Al", "N", "N", "N", "N", "N", "N", "N", "Al", "Al", "Al", "Al", "Al", "Al", "Al", "N", "N", "N", "N", "N", "N", "N", "Al", "Al", "Al", "Al", "Al", "Al", "Al", "N", "N", "N", "N", "N", "N", "N", "Al", "Al", "Al", "Al", "Al", "Al", "Al", "N", "N", "N", "N", "N", "N", "N", "Al", "Al", "Al", "Al", "Al", "Al", "Al", "N", "N", "N", "N", "N", "N", "N", "Al", "Al", "Al", "Al", "Ru", "Ru", "Ru", "Ru", "Al", "Al", "Al", "Al", "Ru", "Ru", "Ru", "Ru", "Al", "Al", "Al", "Al", "Ru", "Ru", "Ru", "Ru", "Al", "Al", "Al", "Al", "Ru", "Ru", "Ru", "Ru", "Al", "Al", "Al", "Al", "Ru", "Ru", "Ru", "Ru", "Al", "Al", "Al", "Al"], "cartesian_positions_angstrom": [[-0.02, 4.491, -14.915], [-6.985, 3.129, -14.913], [-3.876, 5.85, -14.913], [-3.109, 1.801, -14.906], [-0.799, 2.247, -14.069], [-4.652, 3.577, -14.068], [2.334, 4.957, -14.066], [-1.557, 6.282, -14.045], [1.549, 2.697, -13.181], [0.757, 6.656, -12.915], [-2.392, 4.092, -12.911], [4.729, 5.41, -12.908], [-3.11, 1.796, -12.504], [-0.032, 4.348, -12.47], [-6.856, 3.194, -12.467], [-4.0, 5.929, -12.464], [1.552, 2.692, -10.496], [3.193, 5.388, -10.309], [-4.694, 2.614, -10.31], [-1.601, 2.757, -10.303], [-3.019, 5.276, -10.202], [6.083, 5.357, -10.197], [0.044, 5.502, -10.192], [3.137, 3.564, -9.762], [-6.245, 3.571, -9.758], [0.004, 3.623, -9.757], [-1.554, 6.276, -9.611], [1.63, 6.252, -9.606], [-3.165, 3.531, -9.604], [-1.569, 0.974, -9.603], [3.102, 3.583, -7.798], [-6.213, 3.592, -7.796], [0.005, 3.585, -7.794], [1.578, 6.27, -7.71], [-3.124, 3.569, -7.709], [-1.559, 0.921, -7.708], [-1.554, 6.276, -7.704], [1.553, 2.69, -7.215], [0.008, 5.369, -7.182], [0.006, 0.012, -7.181], [-3.12, 5.379, -7.181], [-4.682, 2.687, -7.16], [3.12, 5.36, -7.16], [-1.544, 2.711, -7.159], [-4.668, 2.692, -5.256], [-3.113, 5.381, -5.266], [-1.546, 2.698, -5.256], [0.004, 5.372, -5.266], [0.006, 0.006, -5.266], [1.554, 2.69, -5.287], [3.11, 5.37, -5.256], [-6.215, 3.593, -4.683], [3.101, 3.579, -4.683], [-3.108, 3.586, -4.687], [-1.553, 6.276, -4.696], [-1.552, 0.898, -4.688], [0.008, 3.585, -4.684], [1.554, 6.274, -4.688], [-6.212, 3.586, -2.781], [3.106, 3.586, -2.781], [-3.106, 3.586, -2.781], [-1.553, 6.276, -2.781], [-1.553, 0.897, -2.781], [0.0, 3.586, -2.781], [1.553, 6.276, -2.781], [-4.659, 2.69, -2.193], [-3.106, 5.38, -2.193], [-1.553, 2.69, -2.193], [0.0, 5.38, -2.193], [0.0, 0.0, -2.193], [1.553, 2.69, -2.193], [3.106, 5.38, -2.193], [-4.659, 2.69, -0.294], [-3.106, 5.38, -0.294], [-1.553, 2.69, -0.294], [0.0, 5.38, -0.294], [0.0, 0.0, -0.294], [1.553, 2.69, -0.294], [3.106, 5.38, -0.294], [-6.212, 3.586, 0.294], [3.106, 3.586, 0.294], [-3.106, 3.586, 0.294], [-1.553, 6.276, 0.294], [-1.553, 0.897, 0.294], [0.0, 3.586, 0.294], [1.553, 6.276, 0.294], [-6.212, 3.586, 2.193], [3.106, 3.586, 2.193], [-3.106, 3.586, 2.193], [-1.553, 6.276, 2.193], [-1.553, 0.897, 2.193], [0.0, 3.586, 2.193], [1.553, 6.276, 2.193], [-4.659, 2.69, 2.781], [-3.106, 5.38, 2.781], [-1.553, 2.69, 2.781], [0.0, 5.38, 2.781], [0.0, 0.0, 2.781], [1.553, 2.69, 2.781], [3.106, 5.38, 2.781], [-4.661, 2.689, 4.669], [-3.103, 5.389, 4.676], [-1.551, 2.693, 4.669], [-0.008, 5.377, 4.676], [0.008, -0.006, 4.676], [1.554, 2.69, 4.677], [3.11, 5.377, 4.669], [-6.209, 3.586, 5.288], [3.105, 3.588, 5.287], [-3.111, 3.591, 5.265], [-1.553, 6.276, 5.314], [-1.545, 0.898, 5.264], [-0.001, 3.584, 5.287], [1.551, 6.269, 5.265], [-1.528, 0.906, 7.137], [1.549, 6.25, 7.137], [-3.127, 3.603, 7.137], [3.103, 3.587, 7.176], [0.001, 3.583, 7.176], [-6.209, 3.589, 7.176], [-1.553, 6.276, 7.226], [3.133, 5.407, 7.752], [-4.648, 2.652, 7.754], [-1.59, 2.699, 7.752], [1.554, 2.69, 7.788], [0.018, 5.361, 7.812], [-3.131, 5.373, 7.813], [0.008, 0.024, 7.813], [3.22, 5.452, 9.6], [-1.671, 2.751, 9.599], [-4.651, 2.555, 9.602], [1.554, 2.69, 9.691], [0.004, 5.297, 9.719], [-7.693, 2.733, 9.721], [-3.177, 5.417, 9.72], [-1.553, 6.276, 10.162], [-0.081, 3.471, 10.28], [3.048, 3.715, 10.283], [-6.07, 3.573, 10.284], [-1.474, 0.983, 10.369], [-3.219, 3.609, 10.37], [1.59, 6.163, 10.371], [2.316, 4.8, 11.846], [-0.658, 2.301, 11.848], [-4.768, 3.663, 11.849], [-1.552, 6.272, 12.013], [4.651, 5.451, 12.57], [-2.391, 3.993, 12.577], [0.839, 6.696, 12.577], [1.55, 2.69, 12.823], [-3.109, 1.792, 13.615], [-0.029, 4.503, 13.645], [-3.856, 5.838, 13.646], [-6.998, 3.107, 13.646], [2.339, 4.932, 14.415], [-0.788, 2.252, 14.418], [-4.67, 3.573, 14.42], [-1.558, 6.277, 14.447], [4.648, 5.388, 15.336], [0.782, 6.723, 15.337], [1.548, 2.69, 15.38], [-2.34, 4.025, 15.334], [-0.008, 4.489, 16.219], [-3.882, 5.827, 16.22], [-3.112, 1.793, 16.214], [-6.999, 3.132, 16.218], [2.323, 4.93, 17.085], [-1.56, 6.276, 17.11], [-0.783, 2.241, 17.086], [-4.668, 3.586, 17.087], [-2.338, 4.031, 17.966], [1.546, 2.691, 17.977], [0.773, 6.724, 17.972], [4.647, 5.381, 17.972], [-0.012, 4.485, 18.851], [-3.89, 5.824, 18.851], [-3.112, 1.794, 18.85], [-6.998, 3.137, 18.841], [-4.677, 3.58, 19.733], [-0.776, 2.237, 19.734], [-1.562, 6.286, 19.737], [2.32, 4.931, 19.73], [-2.34, 4.033, 20.561], [1.539, 2.697, 20.619], [0.775, 6.724, 20.616], [4.644, 5.373, 20.616]]}, "structure_relaxed_in_r2scan": {"lattice_angstrom": [[6.212, 5.38, 0.0], [-7.765, 2.69, 0.0], [-3.87, 1.335, 36.561]], "species": ["Ru", "Ru", "Ru", "Ru", "Al", "Al", "Al", "Al", "Ru", "Ru", "Ru", "Ru", "Al", "Al", "Al", "Al", "Al", "Al", "Al", "Al", "Al", "Al", "Al", "N", "N", "N", "N", "N", "N", "N", "Al", "Al", "Al", "Al", "Al", "Al", "Al", "N", "N", "N", "N", "N", "N", "N", "Al", "Al", "Al", "Al", "Al", "Al", "Al", "N", "N", "N", "N", "N", "N", "N", "Al", "Al", "Al", "Al", "Al", "Al", "Al", "N", "N", "N", "N", "N", "N", "N", "Al", "Al", "Al", "Al", "Al", "Al", "Al", "N", "N", "N", "N", "N", "N", "N", "Al", "Al", "Al", "Al", "Al", "Al", "Al", "N", "N", "N", "N", "N", "N", "N", "Al", "Al", "Al", "Al", "Al", "Al", "Al", "N", "N", "N", "N", "N", "N", "N", "Al", "Al", "Al", "Al", "Al", "Al", "Al", "N", "N", "N", "N", "N", "N", "N", "Al", "Al", "Al", "Al", "Al", "Al", "Al", "N", "N", "N", "N", "N", "N", "N", "Al", "Al", "Al", "Al", "Ru", "Ru", "Ru", "Ru", "Al", "Al", "Al", "Al", "Ru", "Ru", "Ru", "Ru", "Al", "Al", "Al", "Al", "Ru", "Ru", "Ru", "Ru", "Al", "Al", "Al", "Al", "Ru", "Ru", "Ru", "Ru", "Al", "Al", "Al", "Al", "Ru", "Ru", "Ru", "Ru", "Al", "Al", "Al", "Al"], "cartesian_positions_angstrom": [[-0.018, 4.493, -14.966], [-6.988, 3.151, -14.958], [-3.902, 5.858, -14.958], [-3.119, 1.791, -14.952], [-0.82, 2.265, -14.142], [-4.655, 3.56, -14.134], [2.334, 4.96, -14.112], [-1.567, 6.297, -14.127], [1.544, 2.684, -13.223], [0.75, 6.628, -12.982], [-2.42, 4.12, -12.967], [4.756, 5.444, -12.943], [-3.125, 1.806, -12.535], [-0.054, 4.324, -12.502], [-6.825, 3.172, -12.491], [-4.013, 5.983, -12.493], [1.557, 2.69, -10.486], [3.196, 5.396, -10.303], [-4.699, 2.604, -10.305], [-1.603, 2.758, -10.302], [-3.025, 5.287, -10.229], [6.082, 5.359, -10.225], [0.04, 5.494, -10.225], [3.134, 3.57, -9.746], [-6.243, 3.573, -9.747], [0.005, 3.616, -9.746], [-1.553, 6.276, -9.614], [1.624, 6.24, -9.601], [-3.173, 3.54, -9.609], [-1.562, 0.979, -9.593], [3.105, 3.583, -7.808], [-6.215, 3.589, -7.809], [0.005, 3.587, -7.808], [1.576, 6.266, -7.726], [-3.126, 3.571, -7.729], [-1.557, 0.922, -7.72], [-1.553, 6.276, -7.727], [1.554, 2.689, -7.206], [0.006, 5.37, -7.173], [0.005, 0.01, -7.172], [-3.117, 5.378, -7.175], [-4.682, 2.685, -7.158], [3.121, 5.362, -7.154], [-1.546, 2.714, -7.156], [-4.668, 2.691, -5.264], [-3.113, 5.381, -5.273], [-1.548, 2.699, -5.263], [0.002, 5.372, -5.272], [0.005, 0.005, -5.271], [1.553, 2.69, -5.291], [3.11, 5.37, -5.262], [-6.214, 3.592, -4.677], [3.102, 3.581, -4.677], [-3.109, 3.587, -4.68], [-1.553, 6.276, -4.687], [-1.551, 0.899, -4.681], [0.007, 3.585, -4.677], [1.554, 6.274, -4.68], [-6.212, 3.586, -2.781], [3.106, 3.586, -2.781], [-3.106, 3.586, -2.781], [-1.553, 6.276, -2.781], [-1.553, 0.897, -2.781], [0.0, 3.586, -2.781], [1.553, 6.276, -2.781], [-4.659, 2.69, -2.193], [-3.106, 5.38, -2.193], [-1.553, 2.69, -2.193], [0.0, 5.38, -2.193], [0.0, 0.0, -2.193], [1.553, 2.69, -2.193], [3.106, 5.38, -2.193], [-4.659, 2.69, -0.294], [-3.106, 5.38, -0.294], [-1.553, 2.69, -0.294], [0.0, 5.38, -0.294], [0.0, 0.0, -0.294], [1.553, 2.69, -0.294], [3.106, 5.38, -0.294], [-6.212, 3.586, 0.294], [3.106, 3.586, 0.294], [-3.106, 3.586, 0.294], [-1.553, 6.276, 0.294], [-1.553, 0.897, 0.294], [0.0, 3.586, 0.294], [1.553, 6.276, 0.294], [-6.212, 3.586, 2.193], [3.106, 3.586, 2.193], [-3.106, 3.586, 2.193], [-1.553, 6.276, 2.193], [-1.553, 0.897, 2.193], [0.0, 3.586, 2.193], [1.553, 6.276, 2.193], [-4.659, 2.69, 2.781], [-3.106, 5.38, 2.781], [-1.553, 2.69, 2.781], [0.0, 5.38, 2.781], [0.0, 0.0, 2.781], [1.553, 2.69, 2.781], [3.106, 5.38, 2.781], [-4.66, 2.688, 4.677], [-3.104, 5.386, 4.682], [-1.554, 2.692, 4.677], [-0.007, 5.377, 4.681], [0.006, -0.005, 4.682], [1.553, 2.689, 4.687], [3.108, 5.379, 4.677], [-6.208, 3.582, 5.274], [3.108, 3.591, 5.274], [-3.11, 3.592, 5.262], [-1.553, 6.276, 5.297], [-1.546, 0.897, 5.26], [-0.005, 3.586, 5.273], [1.55, 6.27, 5.261], [-1.533, 0.903, 7.15], [1.548, 6.256, 7.152], [-3.122, 3.6, 7.154], [3.108, 3.596, 7.176], [-0.01, 3.583, 7.174], [-6.203, 3.578, 7.177], [-1.554, 6.276, 7.217], [3.125, 5.408, 7.738], [-4.643, 2.657, 7.744], [-1.586, 2.692, 7.74], [1.552, 2.689, 7.728], [0.008, 5.363, 7.79], [-3.124, 5.381, 7.792], [0.01, 0.014, 7.789], [3.185, 5.458, 9.616], [-1.659, 2.715, 9.619], [-4.624, 2.581, 9.627], [1.553, 2.69, 9.616], [0.001, 5.31, 9.716], [-7.706, 2.726, 9.716], [-3.168, 5.413, 9.722], [-1.55, 6.278, 10.201], [-0.059, 3.47, 10.208], [3.032, 3.697, 10.208], [-6.082, 3.593, 10.2], [-1.486, 0.944, 10.321], [-3.178, 3.622, 10.322], [1.562, 6.185, 10.33], [2.364, 4.518, 11.86], [-0.432, 2.526, 11.879], [-5.111, 3.747, 11.879], [-1.556, 6.277, 12.067], [4.626, 5.601, 12.59], [-2.529, 3.905, 12.591], [0.965, 6.652, 12.622], [1.553, 2.704, 13.289], [-3.108, 1.797, 13.816], [-0.101, 4.556, 13.693], [-3.778, 5.874, 13.693], [-7.016, 3.03, 13.692], [2.33, 4.913, 14.515], [-0.771, 2.259, 14.521], [-4.698, 3.579, 14.53], [-1.554, 6.282, 14.53], [4.642, 5.394, 15.415], [0.793, 6.719, 15.431], [1.549, 2.693, 15.717], [-2.35, 4.024, 15.396], [-0.029, 4.507, 16.314], [-3.857, 5.831, 16.305], [-3.101, 1.799, 16.342], [-7.007, 3.11, 16.308], [2.322, 4.924, 17.169], [-1.553, 6.284, 17.225], [-0.757, 2.242, 17.198], [-4.674, 3.594, 17.19], [-2.329, 4.026, 18.028], [1.563, 2.7, 18.174], [0.794, 6.723, 18.079], [4.645, 5.39, 18.062], [-0.025, 4.498, 18.96], [-3.852, 5.82, 18.96], [-3.099, 1.803, 18.986], [-7.002, 3.129, 18.947], [-4.682, 3.582, 19.829], [-0.763, 2.243, 19.838], [-1.549, 6.297, 19.85], [2.325, 4.922, 19.821], [-2.336, 4.038, 20.646], [1.546, 2.697, 20.791], [0.794, 6.723, 20.743], [4.649, 5.381, 20.733]]}}], "notes_on_the_results": {"notes": ["the search could add or remove atoms at the chemical potentials given, as if from a reservoir, and the interface energy includes what that gained; had the two crystals been their only source, with pure elements left over, the same cells would give 3.18 J/m², or less if those elements reacted in turn"]}, "run_times": ["structure search with the learned potential PET-MAD (186 atoms): 767 s on 16 vCPUs (AMD EPYC).", "r²SCAN relaxation in our DFT code (186 atoms): 260 s on 16 vCPUs (Intel Xeon).", "r²SCAN single point in our DFT code (186 atoms): 1,122 s on 16 vCPUs (Intel Xeon)."]}